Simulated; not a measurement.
{"formula": "ScAlGe2", "space_group": "I4/mmm", "property": "electric field gradients and quadrupole couplings", "method": {"name": "r²SCAN", "program": "dft", "known_error": "In our tests on 74 crystals, 83 quadrupole couplings of various elements lay typically 10% from the measured ones, and within 25% four times in five, though small ones can be far off."}, "notes": ["The gradients are for atoms at rest. Vzz is the tensor's principal value of largest size. A coupling is the size of eQVzz/h, for the isotope's tabulated quadrupole moment Q (Stone, IAEA, INDC(NDS)-0833, 2021). A site's number counts its element's sites in the structure's order."], "caution": "Some of these results are doubtful; see the notes after them.", "values": {"sites": {"Sc": {"Vzz_1e21_V_per_m2": 0.19, "asymmetry": 0.0, "isotope": "45Sc", "quadrupole_coupling_size_MHz": 1.03, "highest_NQR_line_MHz": 0.221}, "Al": {"Vzz_1e21_V_per_m2": -0.14, "asymmetry": 0.0, "Vzz_axis": "along c", "isotope": "27Al", "quadrupole_coupling_size_MHz": 0.51, "highest_NQR_line_MHz": 0.153}, "Ge1": {"Vzz_1e21_V_per_m2": -11.8, "asymmetry": 0.84, "isotope": "73Ge", "quadrupole_coupling_size_MHz": 56.0, "highest_NQR_line_MHz": 8.77}, "Ge2": {"Vzz_1e21_V_per_m2": 11.7, "asymmetry": 0.0, "isotope": "73Ge", "quadrupole_coupling_size_MHz": 55.3, "highest_NQR_line_MHz": 9.21}}}, "structure": {"cell": {"a": 3.915, "c": 18.455}, "sites": [["Sc", "4e", 0, 0, 0.1148], ["Al", "4d", 0, 0.5, 0.25], ["Ge", "4c", 0, 0.5, 0], ["Ge", "4e", 0, 0, 0.3486]], "relaxed_in": "r²SCAN", "starting_structure": "a calculated one from the Alexandria database"}, "ground_state": {"method": "r²SCAN", "program": "dft", "energy_above_hull_meV_per_atom": 95, "magnetic_order": "none"}, "notes_on_the_results": {"notes": ["By Löwdin's projections, Al's p orbital along the axis of Vzz holds 0.73 electrons, and the two across it 0.69 each on average. These counts move charge from anions to cations, so they compare only between sites with like neighbours, and to about 0.03 electron. In our tests an imbalance of under 0.2 electron followed the gradient poorly.", "At Sc, Ge1 and Ge2, a coarser mesh of k-points may change the gradient by up to a quarter, or by 0.04 × 10²¹ V/m² where it is small.", "Where the asymmetry is near 1, Vzz's sign and axis say little."]}, "run_times": {"this_property": ["r²SCAN single point with electric field gradients (8 atoms, 2,700 k-points): 13 s on 16 vCPUs (AMD EPYC).", "r²SCAN single point with electric field gradients (8 atoms, 1,600 k-points): 21 s on 4 vCPUs (AMD EPYC).", "r²SCAN single point (8 atoms, 675 k-points): 19 s on 4 vCPUs (AMD EPYC).", "Together these used 6.1 vCPU-minutes."]}}